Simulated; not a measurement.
{"guest": "I", "face": "Al(111)", "about": "I in place of Al, from the face inwards. That bears on whether it gathers at the face of a growing film of Al, or is buried in it.", "method": "Plane-wave PAW DFT in VASP 6.6.1, with its usual datasets at 450 eV. rev-vdW-DF2 made the structures, from the proposals of the learned potential PET-MAD. RPBE, BEEF-vdW and r²SCAN+rVV10 are single points on those, with all lengths scaled to each one's own lattice. The face is an ideal one, in a small cell with no other defect, and energies are electronic unless they say otherwise. The slab is Al42, 11.7 Å thick with its lowest 14 atoms held, in a cell of 0.49 nm² by 25.2 Å. Its k-mesh is 3×3 for structures and 7×7 for energies, which are extrapolated from a Gaussian smearing of 0.2 eV, and have a dipole correction. The slab's runs have no spin, and each state was tested for a magnet from one start in rev-vdW-DF2. Against rev-vdW-DF2's, lengths are +0.6% in RPBE, -0.4% in BEEF-vdW, -1.3% in r²SCAN+rVV10. The guest is counted from HI less ½ H2, in the gas, and the atom that it replaces from solid Al.", "search": "One Al atom was replaced in each of 3 of its planes. At each site, PET-MAD relaxed 32 starts up to 1.5 Å off the site, and DFT the lowest one or two that stayed within 2.4 Å of it and left the other atoms on theirs. Any structure in which whole planes of the film had slid was set aside, even if lower, since these values are for the unfaulted film. The guest may be lower between the atoms, on top of the face, or where a neighbour has filled the site, none of which is sought here, and nor is any barrier.", "known_errors": ["Our check against measurements, mostly quoted ones, had only lone atoms in pure metals, with no halogen and only two on a lattice site. It added the interstitials' zero-point energies. For the deepest H's energy against the enthalpy of solution in the bulk, in 14 cases (H), rev-vdW-DF2 was off by a mean 0.11 eV (24% of their mean size), and by 21% in the changes between them, which met our mark. The first figure is 42% in RPBE, 52% in BEEF-vdW and 23% in r²SCAN+rVV10. For the face's state against the deepest, beside the enthalpy of segregation, in 15 cases (C, S, Si and H), rev-vdW-DF2 was off by a mean 0.29 eV (23% of their mean size), and by 56% in the changes between them, which missed our mark. The first figure is 25% in RPBE, 25% in BEEF-vdW and 30% in r²SCAN+rVV10. Those on a lattice site were off by 0.70 eV (50%) and 0.75 eV (79%), against measurements that we had marked beforehand as weak.", "In random samples, the differences between a case's states and tops moved by a mean 0.01 eV (1% of their mean size) and at most 0.10 eV, in 174 cases, with two more k-points each way in rev-vdW-DF2. Lone atoms' formation energies then moved by a mean 0.01 eV (1% of their mean size) and at most 0.14 eV, in 171 cases. The Bader charges' grid wasn't tested.", "Our DFT code, a second code with its own datasets, differed on the energies between states and tops by a mean 0.02 eV (1% of their mean size) and at most 0.14 eV, in 122 cases, and in r²SCAN+rVV10 by a mean 0.02 eV (1% of their mean size) and at most 0.15 eV, in 122 cases. It didn't repeat the formation energies.", "On lattice sites, a larger slab moved those differences in rev-vdW-DF2 by a mean 0.11 eV (13% of their mean size) and at most 0.53 eV, in 18 cases, and the formation energies by a mean 0.09 eV (5% of their mean size) and at most 0.59 eV, in 20 cases.", "Between the atoms, a larger slab moved those differences in rev-vdW-DF2 by a mean 0.08 eV (4% of their mean size) and at most 0.37 eV, in 9 cases, and the formation energies by a mean 0.05 eV (4% of their mean size) and at most 0.20 eV, in 9 cases.", "With three times the starts, on the same potential, 1 of 119 states and 1 of 15 tops were new or over 0.05 eV lower."], "sites": [{"site_under_the_outermost_atoms_Å": 0.0, "outcome": "No minimum was found with the guest on that site. DFT's starts ended 2 with the guest over 2.4 Å from the site."}, {"site_under_the_outermost_atoms_Å": 2.4, "the_guest_lies": "beside or over the vacancy, rather than in it", "formation_energy_eV": {"rev-vdW-DF2": 1.63, "RPBE": 2.55, "BEEF-vdW": 2.33, "r²SCAN+rVV10": 2.71, "range": "1.08 eV, 47% of their mean size", "signs": "agree"}, "energy_over_that_at_4.7_Å_eV": {"rev-vdW-DF2": -0.47, "RPBE": -0.36, "BEEF-vdW": -0.41, "r²SCAN+rVV10": -0.28, "range": "0.19 eV, 50% of their mean size", "signs": "agree"}, "in_rev-vdW-DF2": {"move_off_the_site_Å": 1.02, "height_over_the_clean_face's_outermost_atoms_Å": -1.37, "nearest_neighbours_Å": {"Al": [2.87, 2.87, 2.88, 3.08, 3.09, 3.09, 3.13, 3.13, 3.14]}, "bader_charge_e": -0.94, "largest_move_of_a_film_atom_Å": 0.92, "it_and_its_neighbours_Å": "I 0.00 0.00 -1.37; Al 1.73 -0.33 0.90; Al -1.21 -1.30 0.89; Al -0.56 1.71 0.88; Al 2.71 0.97 -2.47; Al -0.53 -2.83 -2.47; Al -2.20 1.87 -2.47; Al 2.18 -1.98 -2.43; Al 0.61 2.89 -2.42; Al -2.81 -0.90 -2.42"}}, {"site_under_the_outermost_atoms_Å": 4.7, "the_guest_lies": "in the site", "formation_energy_eV": {"rev-vdW-DF2": 2.1, "RPBE": 2.91, "BEEF-vdW": 2.74, "r²SCAN+rVV10": 2.99, "range": "0.89 eV, 33% of their mean size", "signs": "agree"}, "in_rev-vdW-DF2": {"move_off_the_site_Å": 0.17, "height_over_the_clean_face's_outermost_atoms_Å": -4.53, "nearest_neighbours_Å": {"Al": [2.96, 2.96, 2.96, 2.97, 2.97, 2.97, 3.0, 3.0, 3.01, 3.15, 3.15, 3.15]}, "bader_charge_e": -1.05, "largest_move_of_a_film_atom_Å": 0.31, "it_and_its_neighbours_Å": "I 0.00 0.00 -4.53; Al -2.80 -0.95 -4.66; Al 0.58 2.90 -4.66; Al 2.23 -1.95 -4.66; Al -2.22 1.96 -4.67; Al -0.59 -2.91 -4.67; Al 2.81 0.94 -4.67; Al -1.18 -1.40 -2.15; Al -0.61 1.73 -2.15; Al 1.81 -0.32 -2.15; Al -1.68 0.31 -7.18; Al 1.12 1.29 -7.18; Al 0.57 -1.62 -7.18"}}], "doubts": ["Some of these results are doubtful; see the notes after them."], "notes_on_the_results": {"doubts": ["The state at 2.4 Å isn't the lowest that was found. A structure with whole planes of the film slid sideways lies 2.09 eV lower, in rev-vdW-DF2 on the structures' mesh, and such structures weren't sought for themselves."]}, "run_times": ["rev-vdW-DF2 single points on a crystal at several volumes in VASP (1 atoms): 364 s on 16 vCPUs (AMD EPYC).", "RPBE single points on a crystal at several volumes in VASP (1 atoms): 19 s on 16 vCPUs (AMD EPYC).", "BEEF-vdW single points on a crystal at several volumes in VASP (1 atoms): 347 s on 16 vCPUs (AMD EPYC).", "r²SCAN+rVV10 single points on a crystal at several volumes in VASP (1 atoms): 100 s on 16 vCPUs (AMD EPYC).", "a search with the learned potential PET-MAD, 4 runs (42 atoms): 40 to 86 s each on 16 vCPUs (AMD EPYC, Intel Xeon).", "rev-vdW-DF2 relaxation of a slab in VASP, with the learned potential PET-MAD choosing the steps, 8 runs (42 atoms): 194 to 1,502 s each on 16 vCPUs (AMD EPYC, Intel Xeon).", "rev-vdW-DF2 single point on a slab in VASP, with Bader's charges by critic2, 4 runs (42 atoms): 265 to 492 s each on 16 vCPUs (AMD EPYC, Intel Xeon).", "RPBE, BEEF-vdW and r²SCAN+rVV10 single points on a slab in VASP, 3 runs (42 atoms): 845 to 1,317 s each on 16 vCPUs (AMD EPYC, Intel Xeon).", "rev-vdW-DF2 test for spin in VASP, 3 runs (42 atoms): 266 to 405 s each on 16 vCPUs (AMD EPYC, Intel Xeon).", "rev-vdW-DF2 relaxation of a molecule, and its single points in four functionals, in VASP, 2 runs (2 atoms): 132 to 291 s each on 16 vCPUs (AMD EPYC, Intel Xeon)."]}